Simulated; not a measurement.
{"formula": "Cs2Sn(IO3)6", "space_group": "R-3", "property": "dielectric response", "method": {"name": "r²SCAN perturbation theory, at 0 K", "program": "dft", "known_error": "In our tests against measurements, in r²SCAN, electronic permittivities of main-group and closed-shell compounds were typically 4% too high (65 crystals), and static ones under 20 were 4% off (85, mostly measured at room temperature)."}, "notes": ["The indices and the reflectance, at normal incidence, hold well below the gap and above the vibrations, and the polarisability is by Clausius and Mossotti's relation. A single permittivity is a mean over directions, and the single index and the reflectance follow from the mean electronic permittivity. The principal indices are listed lowest first, and the birefringence is their spread.", "Tensors have x along a and y in the plane of a and b, and a Born tensor is that of the atom at its site's listed position, with a row for each direction of the field. An element's sites are numbered in the structure's order.", "The listed frequencies are harmonic, at Γ and transverse, with each degenerate set given once. Stability away from Γ wasn't calculated.", "The values leave out spin–orbit coupling.", "The remaining notes are on the crystal's structure and ground state.", "The gap in r²SCAN is typically 20 to 30% too narrow, by our tests."], "structure": {"cell": {"a": 11.768, "c": 11.804}, "sites": [["Cs", "6c", 0, 0, 0.3385], ["Sn", "3a", 0, 0, 0], ["I", "18f", 0.0227, 0.4065, 0.7766], ["O", "18f", 0.0348, 0.5738, 0.3598], ["O", "18f", 0.0557, 0.1544, 0.1094], ["O", "18f", 0.0594, 0.5375, 0.13]], "relaxed_in": "r²SCAN", "starting_structure": "a calculated one from the Materials Cloud three-dimensional crystals database, as copied in the data set Massive Atomic Diversity"}, "values": {"static_permittivity": 9.97, "electronic_permittivity": 3.62, "ionic_permittivity": 6.35, "refractive_index": 1.9, "principal_refractive_indices": [1.895, 1.895, 1.919], "birefringence": 0.025, "reflectance_below_the_gap": 0.097, "electronic_polarisability_Å3_per_formula_unit": 52.5, "static_permittivity_tensor": [[10.0, 0, 0], [0, 10.0, 0], [0, 0, 9.86]], "electronic_permittivity_tensor": [[3.59, 0, 0], [0, 3.59, 0], [0, 0, 3.68]], "born_charges_e": [{"site": "Cs", "mean": 1.43, "tensor": [[1.47, 0, 0], [0, 1.47, 0], [0, 0, 1.33]]}, {"site": "Sn", "mean": 5.02, "tensor": [[5.5, -0.39, 0], [0.39, 5.5, 0], [0, 0, 4.07]]}, {"site": "I", "mean": 3.86, "tensor": [[3.59, 1.21, -0.08], [0.84, 3.77, 0.15], [0, -0.78, 4.23]]}, {"site": "O1", "mean": -1.6, "tensor": [[-1.03, 0.04, -0.3], [-0.15, -1.17, -0.53], [-0.66, 0.25, -2.6]]}, {"site": "O2", "mean": -1.9, "tensor": [[-1.26, 0.43, 0.15], [1.15, -3.15, -0.51], [0.31, -0.42, -1.29]]}, {"site": "O3", "mean": -1.68, "tensor": [[-1.92, 0.82, 0.66], [0.53, -1.65, -0.34], [0.86, -0.5, -1.46]]}], "infrared_active_frequencies_cm-1": [60, 61, 84, 88, 101, 109, 123, 132, 144, 170, 174, 200, 256, 268, 297, 311, 348, 373, 422, 438, 707, 729, 745, 773, 804, 819], "permittivity_that_each_adds": [1.28, 0.75, 0.54, 0.6, 0.05, 0.03, 0.25, 0.01, 0.87, 0.06, 0.0, 0.09, 0.0, 0.25, 0.06, 0.21, 0.28, 0.06, 0.08, 0.07, 0.47, 0.01, 0.27, 0.03, 0.02, 0.01], "other_optical_frequencies_cm-1": [46, 53, 71, 81, 89, 98, 110, 126, 129, 152, 157, 185, 234, 239, 303, 326, 343, 352, 411, 417, 660, 745, 775, 784, 828, 832], "highest_polar_longitudinal_frequency_cm-1": 838}, "ground_state": {"method": "r²SCAN", "program": "dft", "energy_above_hull_meV_per_atom": 0, "magnetic_order": "none"}, "notes_on_the_results": {"notes": ["Of the 6.35 that the ions add to the mean permittivity, 1.28 comes from the vibration at 60 cm⁻¹ (kinetic energy 46% Cs, 30% I and 22% O), 0.87 from that at 144 cm⁻¹ (64% O, 18% Sn and 14% I) and 0.75 from that at 61 cm⁻¹ (55% Cs, 27% O and 14% I). The polar vibrations' mean frequency, weighted by what each adds and taken over inverse squares, is 90 cm⁻¹.", "The lowest optical vibration's kinetic energy is 65% I and 35% O, and the highest one's 94% O.", "The structure's symmetry forbids piezoelectricity."]}, "run_times": {"this_property": ["r²SCAN DFPT Γ-point phonons, permittivity and Born charges with their ground state (27 atoms, 3×3×3 k-mesh, further k-points of its own for the field's response): 42 s on 16 vCPUs (AMD EPYC)."]}}